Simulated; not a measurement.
{"formula": "AgCuCdSnSe4", "space_group": "I-4", "property": "Seebeck coefficient against doping and temperature", "of": {"carriers": "electrons"}, "method": {"name": "Boltzmann equation at a constant relaxation time, on r²SCAN's bands with spin–orbit coupling and without rVV10", "program": "The DFT code and BoltzTraP2 26.3.1", "known_error": "In our tests on six undoped semimetals at 300 K, it had the wrong sign in four, and missed the measured coefficients by 9 to 177 μV/K. In later tests with the DFT code on ScAs and WSi₂, whose bands overlap by over 1 eV, it had the right signs, and missed their small coefficients by up to 7 μV/K. In our tests on 18 doped crystals with gaps under 1 eV in r²SCAN, it missed 76 measured coefficients by 24 μV/K in the median, and nine in ten by under 100."}, "notes": ["BoltzTraP2 interpolated the bands from 199 k-points that symmetry leaves distinct, and misses further points near the edges by about 2 meV.", "The undoped values hang on the gap, and the coefficient above all on the assumption that electrons and holes have the same relaxation time.", "Each mass is that of one parabolic band with as many electrons and the same conductivity or Seebeck coefficient. Those are of the electrons alone, and count the undoped crystal's own among them.", "The values without an axis are for grains of all orientations side by side.", "While one sign of carrier conducts, the coefficient depends on how the relaxation time changes with energy, and not on its length. The second set of values has scattering in proportion to the density of states, which in doped crystals missed measurements by more, nearly always falling short, and sometimes had the wrong sign.", "Doping only moves the Fermi level in the static crystal's bands, which is crude at 10²¹ per cm³. Phonon drag and polarons are left out, and whether the crystal can be so doped or so heated isn't calculated.", "The remaining notes are on the crystal's structure and ground state.", "r²SCAN+rVV10 puts Cu's and Ag's filled d levels too high, so such a compound's gap is typically 0.6 to 1.1 eV too narrow, and can close."], "caution": "Some of these results are doubtful; see the notes after them.", "values": {"net_doping_per_cm3": [1e+18, 1e+19, 1e+20, 1e+21], "seebeck_coefficient_microvolt_per_K": {"300 K": [-85, -51, null, null], "600 K": [-70, -91, -83, null], "900 K": [-66, -91, -119, null]}, "seebeck_coefficient_with_scattering_by_density_of_states_microvolt_per_K": {"300 K": [-19, 1, null, null], "600 K": [-21, -5, 46, null], "900 K": [-17, -8, 39, null]}, "seebeck_coefficient_by_axis_microvolt_per_K": {"a": {"300 K": [-84, -50, null, null], "600 K": [-72, -90, -88, null], "900 K": [-73, -96, -126, null]}, "c": {"300 K": [-89, -53, null, null], "600 K": [-65, -92, -71, null], "900 K": [-48, -76, -97, null]}}, "conductivity_over_relaxation_time_1e18_per_ohm_m_s": {"300 K": [0.59, 2.3, null, null], "600 K": [1.4, 2.3, 9.9, null], "900 K": [2.8, 3.2, 9.1, null]}, "conductivity_over_relaxation_time_by_axis_1e18_per_ohm_m_s": {"a": {"300 K": [0.67, 2.5, null, null], "600 K": [1.6, 2.5, 11, null], "900 K": [3.1, 3.5, 10, null]}, "c": {"300 K": [0.43, 1.9, null, null], "600 K": [1.2, 1.9, 8.0, null], "900 K": [2.4, 2.7, 7.1, null]}}, "undoped_seebeck_coefficient_microvolt_per_K": {"300 K": -74, "600 K": -63, "900 K": -63}, "undoped_seebeck_coefficient_with_scattering_by_density_of_states_microvolt_per_K": {"300 K": -35, "600 K": -24, "900 K": -17}, "undoped_seebeck_coefficient_by_axis_microvolt_per_K": {"a": {"300 K": -76, "600 K": -66, "900 K": -70}, "c": {"300 K": -68, "600 K": -57, "900 K": -45}}, "undoped_conductivity_over_relaxation_time_1e18_per_ohm_m_s": {"300 K": 0.44, "600 K": 1.4, "900 K": 2.8}, "undoped_conductivity_over_relaxation_time_by_axis_1e18_per_ohm_m_s": {"a": {"300 K": 0.51, "600 K": 1.5, "900 K": 3.0}, "c": {"300 K": 0.32, "600 K": 1.1, "900 K": 2.3}}, "undoped_carriers_of_each_sign_per_cm3": {"300 K": 8.7e+17, "600 K": 4.8e+18, "900 K": 1.5e+19}, "fermi_level_above_the_conduction_band_bottom_eV": {"300 K": [0.1, 0.24, null, null], "600 K": [0.16, 0.23, 0.5, null], "900 K": [0.21, 0.24, 0.45, null]}, "conductivity_mass_in_electron_masses": {"300 K": [0.066, 0.12, null, null], "600 K": [0.11, 0.14, 0.28, null], "900 K": [0.17, 0.19, 0.31, null]}, "seebeck_mass_in_electron_masses": {"300 K": [0.044, 0.08, null, null], "600 K": [0.073, 0.09, 0.31, null], "900 K": [0.13, 0.14, 0.33, null]}, "highest_power_factor_over_relaxation_time_1e10_W_per_m_K2_s": {"300 K": 1.4, "600 K": 7.0, "900 K": 16}, "doping_at_that_power_factor_per_cm3": {"300 K": 8e+19, "600 K": 1e+20, "900 K": 1e+20}, "seebeck_coefficient_at_that_power_factor_microvolt_per_K": {"300 K": -40, "600 K": -83, "900 K": -116}, "gap_of_these_bands_eV": 0.01}, "structure": {"cell": {"a": 5.824, "c": 12.162}, "sites": [["Ag", "2a", 0, 0, 0], ["Cu", "2c", 0, 0.5, 0.25], ["Cd", "2b", 0, 0, 0.5], ["Sn", "2d", 0, 0.5, 0.75], ["Se", "8g", 0.2362, 0.2599, 0.1341]], "relaxed_in": "r²SCAN+rVV10", "starting_structure": "a calculated one from the Open Quantum Materials Database"}, "ground_state": {"method": "r²SCAN+rVV10", "program": "dft", "energy_above_hull_meV_per_atom": 24, "magnetic_order": "none"}, "notes_on_the_results": {"notes": ["The undoped crystal's own electrons and holes change the coefficient by 10 μV/K or more up to 10¹⁸ per cm³ at 300 K, up to 10¹⁹ at 600 K and up to 10¹⁹ at 900 K, and the second set's often at heavier doping and lower temperature too. Those values hang on the gap, and on giving electrons and holes the same relaxation time. r²SCAN usually makes a gap too narrow. HSE06 gives these bands a gap of 0.56 eV.", "The bands have next to no gap or overlap, against a gap or overlap of under 0.05 eV without spin–orbit coupling. A narrow gap or an overlap can change much with the method, and these results with it.", "Within 0.3 eV of their bottom, the conduction bands have minima at Γ (one valley).", "If the real crystal has a gap, even HSE06 may leave it too narrow or closed, since the structure was relaxed without one, which can move the bonds that set it.", "A null Seebeck coefficient at one doping is where the Fermi level would lie over 0.5 eV beyond the gap, which wasn't calculated.", "The highest power factor is sought among the dopings of 10¹⁷ to 10²¹ per cm³ that give the coefficient the carriers' own sign, and leave the Fermi level within 0.5 eV of the gap. At 300, 600 and 900 K it is still rising at one of those limits. At 300 and 600 K its coefficient is under 100 μV/K in size, so the carriers' own conduction of heat would leave a poor thermoelectric."]}, "run_times": {"this_property": ["r²SCAN single point, 2 runs (8 atoms): 13 s (4×4×4 k-mesh) and 39 s (432 k-points) on 4 vCPUs (AMD EPYC).", "r²SCAN single point with band energies, 2 runs (8 atoms, 245 k-points): 19 s (bands at 150 k-points) and 34 s (bands at 542 k-points) on 16 vCPUs (AMD EPYC).", "r²SCAN single point with band energies (8 atoms, 245 k-points, bands at 3 k-points): 25 s on 4 vCPUs (AMD EPYC).", "r²SCAN+SOC single point with band energies, 4 runs (8 atoms, 245 k-points): from 22 s (bands at 3 k-points) to 41 s (bands at 94 k-points) on 16 vCPUs (AMD EPYC), summing to 2.1 min.", "BoltzTraP2, band interpolation and Boltzmann transport (8 atoms, 12 bands, 199 irreducible k-points): 11 s on 4 vCPUs (Intel Xeon).", "BoltzTraP2, band interpolation and search for valleys (8 atoms, 12 bands, 199 irreducible k-points): 12 s on 4 vCPUs (Intel Xeon).", "Together these used 55 vCPU-minutes."]}}